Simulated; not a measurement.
{"title": "A matched pair for the selective deposition of Ru: Ru(tmm)(CO)₃, with PhNMe₂ as the inhibitor, on TiN(100) and on Si₃N₄", "precursor": "Ru(tmm)(CO)₃ [tricarbonyl(trimethylenemethane)ruthenium]", "inhibitor": "PhNMe₂ [N,N-dimethylaniline]", "co-reactant": "H₂ [hydrogen]", "series": ["Selective deposition: Ru(tmm)(CO)₃ [tricarbonyl(trimethylenemethane)ruthenium], after each inhibitor, on two surfaces. The first is bare TiN(100), and the second is amorphous Si₃N₄ with 4.3 NH₂ and 4.3 NH per nm²"], "method": "Plane-wave PAW DFT, on periodic slabs. Learned potentials quenched any glass and proposed the poses and paths, and r²SCAN+rVV10 refined the lowest, so it gives the structures, bond lengths and charges. The other functionals' energies are single points on those structures, with hybrids only where the slab has a gap. A lower pose or path may exist, and only a few sorts of first reaction were searched. On a layer those were up to three sorts at what is left of the surface, and one attack on the inhibitor.", "known_errors": "Such calculations failed our test of whether they predict a measured selectivity. A kinetic rule, which we fixed beforehand, turned their energies into a call of growth on one surface, on the other, or with no selectivity. It was right for 22 of 50 published cases (44%), where always saying “no selectivity” is right for 25. Of the 25 selective cases it got 6 and had 3 backwards, and it called 9 of the other 25 selective. Where all the functionals agreed it was right for 19 of 38. On 24 further cases it got 11, as does that same guess. This tests the slabs, the energies and that rule together, and says nothing of any one energy's accuracy. The simpler comparisons of rates that are given here weren't tested themselves, and neither they nor the methods' agreement should be read as a forecast of whether or where a film grows. Each surface is one small, ideal patch, which is taken to stay as it is. A rate is that of the most reactive site that was found, however scarce, so a face with few such sites can seem as reactive as one with many. Steps, grain boundaries, dirt, later reactions, the precursor's decomposition in the gas and the growth of nuclei are left out, so a ratio of first steps' rates isn't a film's selectivity. This method's transition states missed our check against measurements: r²SCAN+rVV10 put 18 of 19, mostly of small molecules on silicon and metals, lower against the gas than experiments do, and was off by 0.38 eV on average (76% of their mean size, or 3.7 decades in a rate at 250 °C), and rev-vdW-DF2 by 0.30 eV (59%). A second check judged r²SCAN+rVV10's mean errors by pass marks that we fixed beforehand. Its measurements are mostly of small molecules, and its desorptions mostly of weakly bound ones, near 200 K. The 55 free-energy barriers to desorption from metals were 22% off, mostly too high, which passes, but is no better than guessing one value for all (rev-vdW-DF2 was 30% off, mostly too low, and misses). Without Au and Ag r²SCAN+rVV10's error is 32%, which would miss. The 31 on bare oxides and graphite were 18% off, which passes (rev-vdW-DF2 was 29% off, and misses). The 20 prefactors of desorption were 1.5 decades off, mostly too high, which only just passes, but is no better than guessing one value for all. The 16 free-energy barriers to a first reaction on metals were 26% off, mostly too low, which misses (rev-vdW-DF2 was 26% off, mostly too low, and misses). The 14 free-energy barriers to a layer's decomposition on metals were 51% off, mostly too high, which misses, and is no better than guessing one value for all (rev-vdW-DF2 was 50% off, and misses). The worst was four times too high, in a perfect layer that left its fragments no free site, and 3 more layers gave no value. The 10 chances that a precursor reacts at a collision were 4.2 decades off, too high in 8, which misses, and is no better than guessing one value for all (rev-vdW-DF2 was 4.0 decades off, too high in 8, and misses). About half of those references are our estimates from the dose that saturates a face, whereas the calculation is for its best site. The 12 chances that H₂ or CH₄ reacts at a collision with a metal were 1.6 decades off, too high in 12, which passes (rev-vdW-DF2 was 1.0 decades off, too high in 10, and passes). The 43 full layers' densities were 27% off, which misses. On metals the outcome was right for 42 of 43 molecules that react on heating, and 18 of 27 that leave whole, which misses. Another 5 of its slowest cases hadn't ended. No rate was checked for a precursor of Mo, Ru or Hf, on a native oxide, or for any precursor on a layer. The Si₃N₄ slab isn't in its lowest form. The values here count from the slab as it was prepared, unless they say otherwise.", "definitions": "Energies are electronic ones, in eV, with no zero-point term. A binding energy, a top and a reaction energy count from the surface and the molecule apart, and are negative where they lie lower. A reaction's top is its highest saddle, or what stands in for one, and its products may lie higher still. Its barrier is that top above the whole molecule's bound state, as it's given. No barrier was searched between that state and the gas or a path's start, so the desorption barrier is taken as the binding's size. A reaction's values are those of the site where its path was followed, and its product may lie lower at another. A table of the fastest reaction's rates takes each method's own fastest at each temperature. But on a layer each reaction's way in from the gas was followed too, and gives the top where it's the harder step. A layer's loss counts from the intact layer, with any co-reactant apart. It's that of one of the better-held molecules, so a weaker one may go sooner, and the last ones later. A method that has no value for it is given r²SCAN+rVV10's in the fates. Those and the uptakes are a freshly dosed layer's, before any co-reactant. A star marks what is bound to the surface, and ·H a molecule or ligand that has taken up a hydrogen.", "rates": {"about": "Rates are by transition-state theory, from each named method's energies on r²SCAN+rVV10's structures, with a value for each temperature. The spread is the range of the methods' logarithms. rev-vdW-DF2 and optB88-vdW are close kin, so their agreement shows little. Gases are ideal, with their translation, rigid rotation, symmetry number and spin. Calculated vibrations are r²SCAN+rVV10's harmonic ones, of the whole molecule and of the surface's light atoms that it engages. A small imaginary one counts as real, and any under 50 cm⁻¹ is raised to that. Estimated vibrations come from a rule of ours, which turns a gas's rigid motions into soft vibrations and is fitted to calculated ones, so their prefactors are only typical ones. On 919 calculated states, most of them outside that fit, it misses the free energy's thermal part by 12% on average (about 13-fold in a rate at 280 °C), and by far more with bulky ligands, so it's shifted to match a like calculated state where there is one. For a bulky precursor that is bonded or reacting on an insulator's layer, that shift instead comes from fits of ours to how tightly its structure is held, made on about 4,000 calculated states. With each face left out in turn, they miss those states' thermal part by 5% on average (about threefold in a rate at 250 °C). They're less sure in the most crowded states, and at a top that is no saddle. On a conductor's layer the same fits are used, and are less sure, since they were made on insulators. They're corrected there by half of their mean miss on the clean face, for that precursor or else for others. Every site is taken to cover 0.2 nm², to match the calculated one, to ignore its neighbours and to trap each molecule that strikes it while it's empty. Desorption follows from that by detailed balance. “At once” marks a constant over kT/h, about 10¹³ s⁻¹, where this theory fails and no spread is given. A reaction's rate is how fast an unreacted site is converted for good, if that were its only reaction. A product can fall back until its by-product leaves, or until a further step uses it up, which is assumed to take a second. Only the time that a site spends unreacted is counted, so a rate can exceed that step's. A layer's group that leaves as a molecule counts as lost only once it's in the gas. An H atom that splits off an arriving molecule on a metal is assumed not to return. The rate includes the wait for a molecule, so it can't exceed the collisions, and methods that all reach that limit may still differ on the barrier. Tunnelling, other conformers and a weakly bound molecule's free gliding are left out, so the spread isn't the whole error. These are single steps on an ideal face, and not rates of growth.", "celsius": [150, 250, 350], "pressures_Pa": {"precursor": 10, "inhibitor": 100, "co-reactant": 100}}, "surfaces": {"TiN(100)": {"is": "bare TiN(100)", "work_function_eV": {"r²SCAN+rVV10": 2.79}}, "Si₃N₄": {"is": "amorphous Si₃N₄ with 4.3 NH₂ and 4.3 NH per nm²", "note": "This is one patch of 1.2 nm² of one glass, whose sites differ from each other and from other patches'. Its top has tetrahedra that share an edge, which may be unusually reactive.", "slab's_band_edges_from_the_vacuum_eV": {"r²SCAN+rVV10": {"highest_filled": -4.53, "lowest_empty": -0.76}, "HSE06-D3(BJ)": {"highest_filled": -5.15, "lowest_empty": -0.75}}}}, "precursor_on_the_clean_surfaces": {"TiN(100)": {"cell": "1.16 nm², 104 atoms before the gas, 3×3 k-points and 540 eV", "whole_molecule": {"held_by": "2 bonds between its C and the face's Ti and 3 bonds between its O and the face's Ti", "shortest_distances_Å": {"its C to the face's Ti": 2.13, "its O to the face's Ti": 2.13}, "its_most_stretched_bond": "C–O, by 8%", "bader_charge_of_the_bound_molecule_e": -1.15, "binding_energy_eV": {"r²SCAN+rVV10": -1.53, "rev-vdW-DF2": -1.04, "optB88-vdW": -1.26, "spread": "0.49 eV (32%)"}, "vibrations": "calculated", "desorption": {"log10_prefactor_per_second_at_250_C": 19.3, "log10_rate_constant_per_second": {"r²SCAN+rVV10": [1.7, 5.1, 7.4], "rev-vdW-DF2": [7.6, 9.9, 11.4], "optB88-vdW": [5.0, 7.8, 9.6], "spread": [5.9, 4.8, 4.0]}}}, "fastest_reaction_by_r²SCAN+rVV10_at_250_C": {"equation": "Ru(tmm)(CO)₃ → Ru(tmm)(CO)₂* + CO*", "doubts": ["Some of these results are doubtful; see the notes after them."], "sort": "scission of its Ru–CO bond", "lengths_at_its_top_Å": {"Ru–C, parting": 2.74}, "bader_charge_of_the_gas's_atoms_at_its_end_e": -1.15, "barrier_eV": {"r²SCAN+rVV10": 0.76, "rev-vdW-DF2": 0.74, "optB88-vdW": 0.69, "spread": "0.07 eV (9%)"}, "top_eV": {"r²SCAN+rVV10": -0.77, "rev-vdW-DF2": -0.3, "optB88-vdW": -0.57, "spread": "0.47 eV (61%)"}, "reaction_energy_eV": {"r²SCAN+rVV10": -1.75, "rev-vdW-DF2": -1.32, "optB88-vdW": -1.57, "spread": "0.43 eV (25%)"}, "vibrations": "calculated", "log10_prefactor_per_second_at_250_C": 13.1, "notes_on_the_results": {"doubts": ["By r²SCAN+rVV10 at 250 °C its product mostly falls back, so its rate rests on the assumed further step, and would be higher if that is quicker, as when its parts move apart on the metal or one of them desorbs.", "Its reaction energy is that of a lower form of the product, to which no way was calculated."]}}, "other_reactions": [{"equation": "Ru(tmm)(CO)₃ → RuC₇H₆O₃*, with new covalent bonds", "r²SCAN+rVV10": {"top_eV": -0.92, "reaction_energy_eV": -1.32}, "notes_on_the_results": {"doubts": ["At 250 °C its product mostly falls back."]}}, {"equation": "Ru(tmm)(CO)₃ → C₇H₅O₃Ru* + H*, by C–H scission, with the H going to the face's N", "r²SCAN+rVV10": {"top_eV": 0.39, "reaction_energy_eV": 0.11}, "notes_on_the_results": {"doubts": ["At 250 °C its product mostly falls back."]}}]}, "Si₃N₄": {"cell": "1.16 nm², 105 atoms before the gas, 1×1 k-points and 540 eV", "whole_molecule": {"held_by": "no bond or hydrogen bond, going by distances", "shortest_distances_Å": {"its H to the face's N": 2.42}, "bader_charge_of_the_bound_molecule_e": -0.03, "binding_energy_eV": {"r²SCAN+rVV10": -0.68, "rev-vdW-DF2": -0.58, "optB88-vdW": -0.78, "HSE06-D3(BJ)": -0.76, "ωB97M-V": -0.72, "spread": "0.20 eV (29%)"}, "vibrations": "calculated", "desorption": {"log10_prefactor_per_second_at_250_C": 17.0, "log10_rate_constant_per_second": {"r²SCAN+rVV10": [10.3, 11.6, 12.4], "rev-vdW-DF2": [11.5, 12.6, "at once"], "optB88-vdW": [9.1, 10.6, 11.7], "HSE06-D3(BJ)": [9.3, 10.8, 11.8], "ωB97M-V": [9.8, 11.2, 12.1], "spread": [2.4, 2.0, null]}}}, "fastest_reaction_by_r²SCAN+rVV10_at_250_C": {"equation": "Ru(tmm)(CO)₃ → Ru(tmm)(CO)₂* + CO", "sort": "loss of its CO to the gas", "lengths_at_its_top_Å": {"Ru–C, parting": 2.59, "Ru–N, forming": 2.79}, "barrier_eV": {"r²SCAN+rVV10": 1.6, "rev-vdW-DF2": 1.56, "optB88-vdW": 1.49, "HSE06-D3(BJ)": 1.6, "ωB97M-V": 1.57, "spread": "0.11 eV (7%)"}, "top_eV": {"r²SCAN+rVV10": 0.92, "rev-vdW-DF2": 0.98, "optB88-vdW": 0.71, "HSE06-D3(BJ)": 0.84, "ωB97M-V": 0.85, "spread": "0.27 eV (29%)"}, "reaction_energy_with_the_by_product_in_the_gas_eV": {"r²SCAN+rVV10": 0.4, "rev-vdW-DF2": 0.5, "optB88-vdW": 0.27, "HSE06-D3(BJ)": 0.17, "ωB97M-V": 0.06, "spread": "0.44 eV (110%)"}, "desorption_barrier_of_the_by_product_eV": {"r²SCAN+rVV10": 0.23, "rev-vdW-DF2": 0.2, "optB88-vdW": 0.27, "HSE06-D3(BJ)": 0.23, "ωB97M-V": 0.22, "spread": "0.07 eV (30%)"}, "vibrations": "calculated", "log10_prefactor_per_second_at_250_C": 13.0}, "other_reactions": [{"equation": "N–H* + Ru(tmm)(CO)₃ → N–Ru(CO)₃(tmm·H)*", "doubts": ["Some of these results are doubtful; see the notes after them."], "r²SCAN+rVV10": {"top_eV": 0.37, "reaction_energy_eV": -0.41}, "notes_on_the_results": {"doubts": ["At 250 °C its product mostly falls back.", "Its saddle is very loose, or another motion's.", "Its reaction energy is that of a lower form of the product, to which no way was calculated."]}}, {"equation": "Ru(tmm)(CO)₃ → RuC₇H₆O₃(NH₂)*, with what it took from the face in brackets", "r²SCAN+rVV10": {"top_eV": 0.96, "reaction_energy_eV": -0.61}}]}}, "inhibitor_on_the_clean_surfaces": {"TiN(100)": {"cell": "1.16 nm², 104 atoms before the gas, 3×3 k-points and 510 eV", "whole_molecule": {"held_by": "1 bond between its N and the face's Ti", "shortest_distances_Å": {"its N to the face's Ti": 2.59}, "bader_charge_of_the_bound_molecule_e": -0.09, "binding_energy_eV": {"r²SCAN+rVV10": -1.44, "rev-vdW-DF2": -1.21, "optB88-vdW": -1.41, "spread": "0.23 eV (16%)"}, "vibrations": "calculated", "desorption": {"log10_prefactor_per_second_at_250_C": 18.6, "log10_rate_constant_per_second": {"r²SCAN+rVV10": [2.5, 5.6, 7.7], "rev-vdW-DF2": [5.4, 7.9, 9.6], "optB88-vdW": [2.9, 6.0, 8.0], "spread": [2.9, 2.3, 1.9]}}}, "fastest_reaction_by_r²SCAN+rVV10_at_250_C": {"equation": "PhNMe₂ → C₈H₁₀N* + H*, by C–H scission, on the face's metal atoms", "doubts": ["Some of these results are doubtful; see the notes after them."], "sort": "scission of one of its C–H bonds on the face's metal atoms", "lengths_at_its_top_Å": {"C–H, parting": 1.64}, "bader_charge_of_the_gas's_atoms_at_its_end_e": -1.14, "barrier_eV": {"r²SCAN+rVV10": 1.63, "rev-vdW-DF2": 1.7, "optB88-vdW": 1.69, "spread": "0.07 eV (4%)"}, "top_eV": {"r²SCAN+rVV10": 0.19, "rev-vdW-DF2": 0.5, "optB88-vdW": 0.28, "spread": "0.31 eV (163%)"}, "reaction_energy_eV": {"r²SCAN+rVV10": -0.55, "rev-vdW-DF2": -0.12, "optB88-vdW": -0.41, "spread": "0.43 eV (78%)"}, "vibrations": "calculated", "log10_prefactor_per_second_at_250_C": 12.6, "notes_on_the_results": {"doubts": ["By r²SCAN+rVV10 at 250 °C its H could return within a second, so its rate holds only if that H is carried off.", "Its reaction energy is that of a lower form of the product, to which no way was calculated."]}}, "log10_rate_of_the_fastest_reaction_per_site_per_second": {"r²SCAN+rVV10": [-2.0, -1.7], "rev-vdW-DF2": [-6.1, -4.2], "optB88-vdW": [-5.5, -2.8, -2.4]}, "other_reactions": [{"equation": "PhNMe₂ → C₈H₁₀N* + H*, by C–H scission, with the H going to the face's N", "r²SCAN+rVV10": {"top_eV": 0.02, "reaction_energy_eV": -0.26}, "notes_on_the_results": {"doubts": ["At 250 °C its product mostly falls back."]}}]}, "Si₃N₄": {"cell": "1.16 nm², 105 atoms before the gas, 1×1 k-points and 510 eV", "whole_molecule": {"held_by": "no bond or hydrogen bond, going by distances", "shortest_distances_Å": {"its H to the face's H": 2.02}, "bader_charge_of_the_bound_molecule_e": -0.02, "binding_energy_eV": {"r²SCAN+rVV10": -0.8, "rev-vdW-DF2": -0.71, "optB88-vdW": -0.93, "HSE06-D3(BJ)": -0.9, "ωB97M-V": -0.9, "spread": "0.22 eV (28%)"}, "vibrations": "calculated", "desorption": {"log10_prefactor_per_second_at_250_C": 17.5, "log10_rate_constant_per_second": {"r²SCAN+rVV10": [9.3, 10.9, 11.9], "rev-vdW-DF2": [10.3, 11.7, 12.6], "optB88-vdW": [7.7, 9.6, 10.8], "HSE06-D3(BJ)": [8.1, 9.9, 11.1], "ωB97M-V": [8.1, 9.9, 11.1], "spread": [2.6, 2.1, 1.8]}}}, "reactions": "None was found, of the sorts that are searched."}}, "inhibitor_layers": {"TiN(100)": {"form": "a layer of C₈H₁₀N from PhNMe₂, held by C–Ti and N–Ti bonds (PhNMe₂ → C₈H₁₀N* + ½ H₂)", "doubts": ["Some of these results are doubtful; see the notes after them."], "molecules_in_the_cell": 4, "molecules_per_nm2": 2.2, "height_Å": 5.7, "bonds_to_the_face": {"N–Ti": {"for_each_molecule": 1.0, "mean_Å": 2.4}, "C–Ti": {"for_each_molecule": 1.0, "mean_Å": 2.22}}, "share_of_the_face_hidden_from_above": 0.9, "widest_opening_from_above_Å": 1.2, "widest_opening_with_one_missing_Å": 6.1, "energy_of_adding_the_first_eV": {"r²SCAN+rVV10": -0.61, "rev-vdW-DF2": -0.33, "optB88-vdW": -0.55, "spread": "0.28 eV (46%)"}, "loss_by_H₂": {"equation": "C₈H₁₀N* + H₂ → PhNMe₂ + H*", "top_eV": {"r²SCAN+rVV10": 0.6, "rev-vdW-DF2": 0.63, "optB88-vdW": 0.68, "spread": "0.08 eV (13%)"}, "reaction_energy_with_the_by_product_in_the_gas_eV": {"r²SCAN+rVV10": 1.27, "rev-vdW-DF2": 1.13, "optB88-vdW": 1.41, "spread": "0.28 eV (22%)"}, "vibrations": "calculated", "log10_rate_per_molecule_per_second": {"r²SCAN+rVV10": [-5.7, -3.0, -1.8], "rev-vdW-DF2": [-4.7, -3.1, -2.1], "optB88-vdW": [-7.4, -4.2, -2.5], "spread": [2.7, 1.2, 0.7]}}, "notes_on_the_results": {"doubts": ["The program warned of the cell with 1 molecule (density in vacuum).", "The program warned of the cell with 2 molecules (density in vacuum).", "The program warned of the cell with 3 molecules (density in vacuum).", "The program warned of the cell with 4 molecules (density in vacuum).", "The program warned of the cell with 5 molecules (density in vacuum).", "The program warned of the layer with a hole (density in vacuum)."]}}, "Si₃N₄": {"no_layer": "No layer was built, since by r²SCAN+rVV10 the whole molecule leaves within a second even at 100 °C, and no reaction that was found would leave a lasting product within an hour at 1 kPa and up to 400 °C."}}, "precursor_on_a_full_layer": {"TiN(100)": {"note": "These take the layer as given, though r²SCAN+rVV10 doesn't show it to stay at 150 or 250 °C.", "cell": "1.78 nm², with 236 atoms in the slab and its layer, 2×2 k-points and a cutoff of 540 eV", "not_searched": ["No attack on the inhibitor was searched, since none of the usual sorts suits it and this precursor.", "The clean face's reaction Ru(tmm)(CO)₃ → C₇H₅O₃Ru* + H*, by C–H scission, with the H going to the face's N wasn't searched here.", "The clean face's reaction Ru(tmm)(CO)₃ → RuC₇H₆O₃*, with new covalent bonds wasn't searched here."], "whole_molecule": {"held_by": "no bond or hydrogen bond, going by distances", "shortest_distances_Å": {"its H to an inhibitor's H": 2.21}, "height_of_its_Ru_above_the_undisturbed_layer's_highest_heavy_atom_Å": 2.5, "bader_charge_of_the_bound_molecule_e": -0.02, "binding_energy_eV": {"r²SCAN+rVV10": -0.59, "rev-vdW-DF2": -0.49, "optB88-vdW": -0.69, "spread": "0.20 eV (34%)"}, "vibrations": "estimated", "desorption": {"log10_prefactor_per_second_at_250_C": 17.6, "log10_rate_constant_per_second": {"r²SCAN+rVV10": [11.8, 12.9, "at once"], "rev-vdW-DF2": ["at once", "at once", "at once"], "optB88-vdW": [10.7, 12.0, 12.9]}}}, "fastest_reaction_by_r²SCAN+rVV10_at_250_C": {"equation": "Ru(tmm)(CO)₃ → Ru(tmm)(CO)₂* + CO*", "doubts": ["Some of these results are doubtful; see the notes after them."], "sort": "scission of its Ru–CO bond", "lengths_at_its_top_Å": {"Ru–C, parting": 2.86}, "barrier_eV": {"r²SCAN+rVV10": 1.98, "rev-vdW-DF2": 2.16, "optB88-vdW": 1.96, "spread": "0.20 eV (10%)"}, "top_eV": {"r²SCAN+rVV10": 1.38, "rev-vdW-DF2": 1.67, "optB88-vdW": 1.27, "spread": "0.40 eV (29%)"}, "reaction_energy_eV": {"r²SCAN+rVV10": 0.76, "rev-vdW-DF2": 0.84, "optB88-vdW": 0.58, "spread": "0.26 eV (34%)"}, "vibrations": "estimated", "log10_prefactor_per_second_at_250_C": 11.7, "notes_on_the_results": {"doubts": ["By r²SCAN+rVV10 at 250 °C its product mostly falls back, so its rate rests on the assumed further step, and would be higher if that is quicker."]}}}}, "precursor_on_a_layer_with_one_molecule_missing": {"TiN(100)": {"note": "These take the layer as given, though r²SCAN+rVV10 doesn't show it to stay at 150 or 250 °C.", "cell": "1.78 nm², with 217 atoms in the slab and its layer, 2×2 k-points and a cutoff of 540 eV", "not_searched": ["No attack on the inhibitor was searched, since none of the usual sorts suits it and this precursor.", "The clean face's reaction Ru(tmm)(CO)₃ → C₇H₅O₃Ru* + H*, by C–H scission, with the H going to the face's N wasn't searched here.", "The clean face's reaction Ru(tmm)(CO)₃ → RuC₇H₆O₃*, with new covalent bonds wasn't searched here."], "whole_molecule": {"held_by": "bonding of its O to the face's Ti", "shortest_distances_Å": {"its O to the face's Ti": 2.4}, "height_of_its_Ru_above_the_undisturbed_layer's_highest_heavy_atom_Å": -0.6, "bader_charge_of_the_bound_molecule_e": -0.11, "binding_energy_eV": {"r²SCAN+rVV10": -1.05, "rev-vdW-DF2": -0.8, "optB88-vdW": -1.13, "spread": "0.33 eV (31%)"}, "vibrations": "estimated", "desorption": {"log10_prefactor_per_second_at_250_C": 17.7, "log10_rate_constant_per_second": {"r²SCAN+rVV10": [6.1, 8.3, 9.8], "rev-vdW-DF2": [9.0, 10.7, 11.8], "optB88-vdW": [5.2, 7.6, 9.2], "spread": [3.8, 3.1, 2.6]}}}, "fastest_reaction_by_r²SCAN+rVV10_at_250_C": {"equation": "Ru(tmm)(CO)₃ → Ru(tmm)(CO)₂* + CO*", "doubts": ["Some of these results are doubtful; see the notes after them."], "sort": "scission of its Ru–CO bond", "lengths_at_its_top_Å": {"Ru–C, parting": 2.6}, "barrier_eV": {"r²SCAN+rVV10": 0.34, "rev-vdW-DF2": 0.45, "optB88-vdW": 0.38, "spread": "0.11 eV (32%)"}, "top_eV": {"r²SCAN+rVV10": -0.71, "rev-vdW-DF2": -0.36, "optB88-vdW": -0.75, "spread": "0.39 eV (55%)"}, "reaction_energy_eV": {"r²SCAN+rVV10": -1.05, "rev-vdW-DF2": -0.47, "optB88-vdW": -0.9, "spread": "0.58 eV (55%)"}, "vibrations": "estimated", "log10_prefactor_per_second_at_250_C": 11.9, "notes_on_the_results": {"doubts": ["By r²SCAN+rVV10 at 250 °C its product mostly falls back, so its rate rests on the assumed further step, and would be higher if that is quicker, as when its parts move apart on the metal or one of them desorbs."]}}}}, "comparison": {"about": "These are calculated steps on ideal slabs, and no forecast of whether or where a film grows, even where the methods agree. A rule that we built on such steps called 22 of 50 published cases of selective deposition rightly (44%), where always saying “no selectivity” gets 25. What follows comes from the same states as the rates above. The precursor's uptake is how often an empty site gains it for at least a second. Where the bound molecule stays that long, every collision is assumed to count, less any that a calculated saddle before that state turns back. Otherwise it's the collisions times the chance of its likeliest reaction that leaves its central atom there. It has a range where a product can fall back or carry that atom off, or where the whole molecule, if it ignored its neighbours, would fill most sites but leaves within a second, as the further step that uses that state up takes a second or no time. Where r²SCAN+rVV10 has a by-product leave within that second, its calculated exit is the further step, and gives no range. By our own criterion the inhibitor stays where a lone molecule takes the layer's form within 100 s at 100 Pa, and then can't return to the gas within a second. A form that loses an H to a metal, or an acidic one to a bare metallic nitride's N or a metal's adsorbed O (whose hop to the metal is assumed), stays instead unless it's over 0.2 eV uphill in free energy, with that H adsorbed or gone as H₂ at 0.1 Pa, and always where we lack the H's energy. The layer is then taken to be complete, unless heat removes one of its molecules, or takes one over the top of a scission on a metal (other than a β hydrogen's), within a second, which may only thin it, and the precursor then has no rate. Nor has it where a form that wouldn't last crosses such a top, or loses one of two fragments other than H, sooner than it returns to the gas. Otherwise, where no form stays the surface is taken to be clean, though a few molecules may still break there, and where only another form does, whose layer wasn't calculated, the precursor has no rate. A layer is full by our own cut-off on what a further molecule gains, and a missing molecule's site is as it was before the inhibitor came. Further bonds, cross-links and reactions of a molecule's leftover ligands are left out, and only a few sorts of loss were searched. A form that has given off a by-product is assumed not to return, though on a hydroxylated oxide it might, by taking a neighbouring OH's proton.", "the_inhibitor's_fate": {"TiN(100)": {"note": "These leave out its decomposition, which has no calculated rate.", "r²SCAN+rVV10": ["reacts too slowly to stay", "reacts too slowly to stay", "stays unless it decomposes"], "rev-vdW-DF2": ["reacts too slowly to stay", "doesn't stay", "doesn't stay"], "optB88-vdW": ["reacts too slowly to stay", "reacts too slowly to stay", "reacts too slowly to stay"]}, "Si₃N₄": {"r²SCAN+rVV10": ["doesn't stay", "doesn't stay", "doesn't stay"], "rev-vdW-DF2": ["doesn't stay", "doesn't stay", "doesn't stay"], "optB88-vdW": ["doesn't stay", "doesn't stay", "doesn't stay"], "HSE06-D3(BJ)": ["doesn't stay", "doesn't stay", "doesn't stay"], "ωB97M-V": ["doesn't stay", "doesn't stay", "doesn't stay"]}}, "log10_of_the_precursor's_uptake_on_TiN(100)_over_that_on_Si₃N₄": {"without the inhibitor": {"r²SCAN+rVV10": ["9.8 to 14.6", "7.6 to 13.8", "4.3 to 12.1"], "rev-vdW-DF2": ["6.8 to 14.6", "3.6 to 12.0", "0.9 to 9.7"], "optB88-vdW": ["6.6 to 12.8", "3.6 to 11.2", "0.9 to 9.0"], "spread": [3.2, 4.0, 3.4]}}, "at_250_C": {"the inhibitor": "By r²SCAN+rVV10, on TiN(100) the inhibitor reacts too slowly to stay, and on Si₃N₄ it doesn't stay. On TiN(100) the inhibitor would react in about 10^2.0 s, so a longer dose or a slightly lower barrier would leave some of it.", "without the inhibitor": "By r²SCAN+rVV10, on TiN(100) the precursor is taken up by reacting (Ru(tmm)(CO)₃ → Ru(tmm)(CO)₂* + CO*), at about 10^3 s⁻¹, or at about 10^4 s⁻¹ if the product of another path (Ru(tmm)(CO)₃ → RuC₇H₆O₃*, with new covalent bonds), which can fall back, is used up at once. On Si₃N₄ the precursor is taken up by reacting (Ru(tmm)(CO)₃ → Ru(tmm)(CO)₂* + CO), at about 10^-10 s⁻¹, or at about 10^-5 s⁻¹ if the product of another path (N–H* + Ru(tmm)(CO)₃ → N–Ru(CO)₃(tmm·H)*), which can fall back, is used up at once. Its calculated uptake is at least tenfold faster on TiN(100) by all 3 methods."}}, "run_times": {"about": "Measured hours of all the calculations that this pair draws on, most of which other records share. A card is a GPU.", "programs": ["dft", "dft", "PET-MAD-S 1.6.0", "dft-python", "simple-dftd3 1.7"], "r²SCAN+rVV10": {"core_hours": 1428.28}, "rev-vdW-DF2": {"core_hours": 130.46}, "optB88-vdW": {"core_hours": 137.94}, "HSE06-D3(BJ)": {"core_hours": 1.78, "card_hours": 0.07}, "ωB97M-V": {"core_hours": 2.36, "card_hours": 0.12}, "searches, and other runs": {"core_hours": 418.43, "card_hours": 0.17}}}